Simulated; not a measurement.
{"formula": "YOF", "space_group": "P4/nmm", "property": "relaxed structure and formation energy", "method": {"name": "r²SCAN", "program": "dft", "known_error": "On oxides and halides in our tests, it missed measured formation enthalpies by 0.07 eV per atom and volumes by 1% on average. Its competing phases and elements may have used one too. Put on one zero, their energies agreed within 0.13 meV per atom in nine of ten, but about one magnetic run in fifty ended in another state."}, "notes": ["A learned potential took the relaxation's first steps, and DFT finished it. No distortion of lower symmetry was looked for, except any that an order of spins or orbitals brings, so the crystal may be unstable against one.", "The hull is built from a list of measured and predicted phases of these elements, in the same method. Most of those were relaxed by a learned potential and then loosely by DFT, which in a few left the potential's cell as it was.", "In our tests the cohesive energies of 22 transition metals missed by 0.4 eV per atom on average, and a compound carries its elements' errors in proportion.", "The formation energy is relative to hcp Y (ferromagnetic in r²SCAN, unlike the real metal; the moments lower that metal by about 40 meV per Y atom), O₂ molecules and F₂ molecules.", "A real form can lie above another if it is made at high pressure or temperature. DFT can also misrank two forms, as r²SCAN puts rutile above anatase, and hcp Co above bcc.", "The gap in r²SCAN is typically 20 to 30% too narrow, by our tests."], "structure": {"origin_choice": 2, "cell": {"a": 3.833, "c": 5.45}, "sites": [["Y", "2c", 0.25, 0.25, 0.2113], ["O", "2a", 0.75, 0.25, 0], ["F", "2b", 0.75, 0.25, 0.5]], "relaxed_in": "r²SCAN", "before_relaxation": {"source": "a calculated one from the Materials Project", "space_group": "P4/nmm", "origin_choice": 2, "cell": {"a": 3.832, "c": 5.447}, "sites": [["Y", "2c", 0.25, 0.25, 0.2115], ["O", "2a", 0.75, 0.25, 0], ["F", "2b", 0.75, 0.25, 0.5]]}}, "values": {"formation_energy_eV_per_atom": -4.193, "energy_above_hull_meV_per_atom": 17, "cohesive_energy_eV_per_atom": 6.81, "band_gap_eV": 5.59, "gap_is_direct": false, "least_direct_gap_eV": 5.84, "density_g_per_cm3": 5.14, "volume_Å3_per_atom": 13.35, "magnetic_order": "none", "dimensions_of_bonding": 3, "is_polar": false, "nearest_neighbours_Å": {"Y–O": 2.24, "Y–F": 2.48}, "neighbours": {"Y": "4 O at 2.24 Å and 4 F at 2.48 Å [YO₄F₄ cube]", "O": "4 Y at 2.24 Å", "F": "4 Y at 2.48 Å"}, "shortest_distances_of_other_pairs_Å": {"Y–Y": 3.56}, "lowest_mixture_of_other_formulas": [{"formula": "Y7O6F9", "space_group": "C2", "share_of_atoms": 0.815, "formation_energy_eV_per_atom": -4.252, "structure_is_from": "the Materials Project"}, {"formula": "Y2O3", "space_group": "Ia-3", "share_of_atoms": 0.185, "formation_energy_eV_per_atom": -3.871, "structure_is_from": "the Materials Project"}], "energy_above_that_mixture_meV_per_atom": -11}, "measured": ["Measured on YOF (R-3m): band gap 7.2 eV (powder).", "Measured on YOF (rhombohedral, R-3m): density 5.23 g/cm³ (powder, X-ray density, X-ray diffraction).", "Measured on YOF (phase not stated): density 5.18 g/cm³.", "Measured on YOF (R-3m): formation enthalpy -4.266 eV/atom (powder, 298 K, oxide melt drop solution calorimetry).", "Measured on YOF (R-3m): formation enthalpy -1235 kJ/mol (powder, 298 K, oxide melt drop solution calorimetry).", "Measured on YOF (R-3m): formation enthalpy -1235 kJ/mol, or -4.266 eV/atom (powder, 298 K, oxide melt drop solution calorimetry).", "Measured on YOF (R-3m): volume 13.10 Å³/atom (diffraction)."], "notes_on_the_results": {"notes": ["Through its 4 O and 4 F, Y shares edges with 12 Y.", "The crystal lies 17 meV per atom above another structure of this formula, a measured one (COD 2106385) in space group R-3m. That structure has a formation energy of −4.209 eV per atom and 13.1 Å³ per atom, and is listed with 6 atoms in its primitive cell. On its own mesh of k-points, that structure's gap is 5.6 eV in r²SCAN.", "The relaxed crystal is itself among the listed phases, one from the Materials Project, and the Materials Project or the COD lists a sample in its space group.", "No moments survive from a start with parallel spins.", "The band gap is indirect, from a point near k = (0.24, 0.24, 0.48) to Γ. The least direct gap lies at Γ. Here k is in the reciprocal axes of the conventional cell."]}, "run_times": {"relaxation_and_ground_state": ["r²SCAN single point, 2 runs (6 atoms): 3 s (490 k-points) and 4 s (108 k-points, spin-polarised) on 4 vCPUs (AMD EPYC 9R45).", "r²SCAN relaxation (6 atoms, 108 k-points, 6 steps): 5 s on 4 vCPUs (Intel Xeon 6975P-C).", "r²SCAN single point with band energies, 2 runs (6 atoms, 108 k-points): 3 s (bands at 89 k-points) and 3 s (bands at 21 k-points) on 4 vCPUs (AMD EPYC 9R45).", "Together these used 72 vCPU-seconds."]}}